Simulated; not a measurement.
{"series": "RhI2*, on the clean faces of conductors", "what_changes": "the face", "about": "These values are gathered from the members' own records, and the series may have further members that aren't given here. A pair of members is compared in the methods that have both. The methods disagree on it if two put it in opposite orders, each by more than any stated margin, and it's otherwise too close to tell if one is within that margin. Signs are counted likewise. A percentage is null where the mean size is within the margin. Agreement between methods doesn't show that they're right.", "quantities": [{"quantity": "the energy of Rh(solid) + 2 HI(g) → RhI2* + H2(g), in eV", "methods_and_checks": ["Plane-wave PAW DFT. rev-vdW-DF2 made the structures and vibrations, from starts that learned potentials proposed, and r²SCAN+rVV10, optB88-vdW and RPBE are single points on those structures. optB88-vdW is close kin to rev-vdW-DF2, so their agreement shows little, and RPBE has no dispersion, so it binds large fragments too weakly. A star marks what is adsorbed. Each fragment is alone in its cell on a clean face, where a film that grows is crowded and rough. Energies are electronic, with no zero-point energy unless they say so. Against 9 binding energies of H, O and small molecules on Ru, Rh and Ir, derived from measurements, the mean absolute error was 0.33 eV (29% of the mean size) in rev-vdW-DF2, 0.49 (43%) in r²SCAN+rVV10, 0.33 (29%) in optB88-vdW and 0.29 (25%) in RPBE. In rev-vdW-DF2, all of them were too strong. RPBE's error is mostly that of NH₃ and two alkanes, which it binds too weakly or not at all. In rev-vdW-DF2, 7 differences between them of over 0.2 eV (0.61 on average) were 25% off, and 100% had the right sign. So rev-vdW-DF2 missed our pass mark (0.2 eV and 25%, with differences under 50% off and 85% right in sign). Trends between faces are barely tested. No measured case had a halogen, a precursor or a large ligand, or was on Mo or a compound. In all 26 whole reactions that were checked against tabulated enthalpies (of metal halides, carbonyls and RuO₄), all four methods put the way from the gaseous precursor to the film too far uphill, by a mean 1.6 to 1.9 eV a molecule (47% to 57% of the mean size). Their spread doesn't show this error, and how it's shared among the steps is unknown."], "members": [{"member": "MnP-type RhSi(011)", "rev-vdW-DF2": -3.06, "r²SCAN+rVV10": -3.25, "optB88-vdW": -3.15, "RPBE": -2.08}, {"member": "Rh(111)", "rev-vdW-DF2": -3.29, "r²SCAN+rVV10": -3.76, "optB88-vdW": -3.29, "RPBE": -2.13}], "agreement": {"margin": 0.05, "all methods but RPBE": {"on_each_member's_sign": {"agree": 2, "disagree": 0}, "on_each_pair's_order": {"agree": 1, "disagree": 0}}, "all methods": {"on_each_member's_sign": {"agree": 2, "disagree": 0}, "on_each_pair's_order": {"agree": 0, "disagree": 0, "too_close_to_tell": 1}}, "r²SCAN+rVV10 against rev-vdW-DF2": {"on_each_member's_sign": {"agree": 2, "disagree": 0}, "on_each_pair's_order": {"agree": 1, "disagree": 0}, "mean_difference": -0.33, "mean_absolute_difference_as_percent_of_the_mean_size": 10.4, "mean_absolute_difference_in_changes_between_members_as_percent_of_their_mean_size": 121.7}, "optB88-vdW against rev-vdW-DF2": {"on_each_member's_sign": {"agree": 2, "disagree": 0}, "on_each_pair's_order": {"agree": 1, "disagree": 0}, "mean_difference": -0.045, "mean_absolute_difference_as_percent_of_the_mean_size": 1.4, "mean_absolute_difference_in_changes_between_members_as_percent_of_their_mean_size": 39.1}, "RPBE against rev-vdW-DF2": {"on_each_member's_sign": {"agree": 2, "disagree": 0}, "on_each_pair's_order": {"agree": 0, "disagree": 0, "too_close_to_tell": 1}, "mean_difference": 1.07, "mean_absolute_difference_as_percent_of_the_mean_size": 33.7, "mean_absolute_difference_in_changes_between_members_as_percent_of_their_mean_size": 78.3}}}]}